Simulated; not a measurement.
{"formula": "ZnGeN2", "space_group": "Pna2_1", "property": "point defect", "of": {"defect": "Ge on Zn's site"}, "method": {"name": "r²SCAN supercell at one k-point, searched from several starting structures in PBEsol, relaxed in VASP, given its energies by single points in our DFT code, corrected for its size, and set against HSE06's band edges", "program": "VASP 6.6.1 for the supercells' structures, with our DFT code for their energies, our DFT code for the band edges and the permittivity, and pydefect 0.10.1 for the correction", "known_error": "This sort of defect wasn't checked systematically, but donors' levels deeper than 0.1 eV were 0.4 eV from measured ones on average, and anion vacancies' 0.6 eV; formation energies were 0.5 eV off for Schottky and Frenkel pairs, nearly all in halides, and a like calculation of neutral oxygen vacancies was 0.8 eV off. All those tests but the oxygen vacancies' had VASP's energies for the supercells, and not our DFT code's. The cells weren't relaxed again in our DFT code, which would usually change the energies only slightly."}, "notes": ["Charges from +2 to 0 were calculated, in a supercell of 64 atoms whose images lie 9.9 Å apart. There, at one k-point, VASP relaxed eight defect structures with PBEsol, and then, with r²SCAN, the best at each charge that the defect held. A relaxation stops, often at its first step in the second functional, once it is predicted to gain under 4 meV more in the first or 8 meV in the second, and that gain is counted. One that runs out of steps may have up to 50 meV left. The size correction (after Kumagai and Oba) uses a static permittivity of 9.6 to 10.5 by axis.", "The remaining notes are on the crystal's structure and ground state.", "The gap in r²SCAN is typically 20 to 30% too narrow, by our tests."], "caution": "Some of these results are doubtful; see the notes after them.", "values": {"host_band_gap_eV": 3.25, "stable_charges": null, "transition_levels": [{"charges": "+2/+1", "above_valence_band_eV": null, "below_conduction_band_eV": null}, {"charges": "+1/0", "above_valence_band_eV": null, "below_conduction_band_eV": null}], "formation_energy_with_fermi_level_at_valence_band_top_eV": {"+2": -2.44, "+1": null, "0": 3.61}, "formation_energy_with_fermi_level_in_mid_gap_eV": 0.81, "growth_for_these_energies": {"chemical_potentials_from_elements_at_0_K_eV": {"Ge": 0.0, "Zn": 0.0}, "in_equilibrium_with": ["elemental Ge", "elemental Zn"]}, "unpaired_electrons": {"+2": 0, "+1": 1, "0": 0}}, "structure": {"cell": {"a": 5.447, "b": 6.425, "c": 5.187}, "sites": [["Zn", "4a", 0.0837, 0.1245, 0], ["Ge", "4a", 0.0766, 0.6254, 0.0009], ["N", "4a", 0.0661, 0.61, 0.3596], ["N", "4a", 0.0979, 0.1403, 0.393]], "relaxed_in": "r²SCAN", "starting_structure": "a measured one from the Crystallography Open Database"}, "ground_state": {"method": "r²SCAN", "program": "our DFT code", "energy_above_hull_meV_per_atom": 0, "magnetic_order": "none"}, "notes_on_the_results": {"notes": ["Aligned by the mean electrostatic potential, HSE06's valence-band top lies 0.63 eV below r²SCAN's, and its conduction-band bottom 0.28 eV above r²SCAN's, whose gap is 2.34 eV with the supercell's settings. Unless it is said below, a deep level stays put while those edges move, so its depth changes by that edge's shift.", "The formation energies and levels are from single points in our DFT code with r²SCAN, at the same k-point, on the structures that VASP relaxed: the perfect cell's and the defect's at charges of +2, +1 and 0, and also as the trapped electron distorts it. The elements' energies are our DFT code's too, as the chemical potentials are. The structures, the spins, the orbitals that decide which states count and the relaxation that follows a capture are VASP's. So are r²SCAN's own gap and band edges above.", "The charges' crossing (+2/0) lies 3.02 eV above the valence-band top.", "At a charge of +2, it has 4 N at 1.91 Å, where Zn had 4 N at 2.04 Å. At a charge of 0, it has 4 N at 2.14 to 2.27 Å, where Zn had 4 N at 2.04 Å. At a charge of +1 the defect has the localised electron. 30% of its orbital is on one Ge, with 39% in all on three N nearby. The Ge's 4 bonds to N, of 1.91 Å, lengthen by between 0.10 and 0.15 Å.", "By these energies the crystal can't form from N₂ at 1000 K and 1 bar (−1.03 eV for N), so the growth that needs the least of that gas is taken, whether or not it is the best.", "The following capture's numbers are only for information, and aren't settled, since the energy of one of its two charges isn't. At a charge of +1 the defect can capture a hole from the valence-band top, which frees 2.91 eV. The atoms then move, by 1.8 amu^½ Å in mass-weighted distance, and give 1.00 eV to phonons, so the emission peaks at 1.91 eV. Of that relaxation, 0.19 eV is the correction for the cell's size, mostly for the ions' polarisation beyond it. The motion and its forces are only those within the cell. By the forces that set off that motion, the phonons' mean energy is 68 meV, and so the Huang–Rhys factor is 15. That makes the band 0.61 eV wide at half its height in the cold, and 0.66 eV at 300 K. The two states' parabolas cross 0.91 eV up, which is the classical barrier to capture without light. Any error in HSE06's gap passes into these energies.", "No run was made at a negative charge, since the search stops where PBEsol shows no level of the defect's own for more electrons, so such a state isn't ruled out.", "At a charge of +1 the electron is loosely trapped. In our tests such ones came out up to 1.1 eV deeper than in HSE06, so that charge's energy and levels aren't settled.", "These numbers aren't settled, and are only for information. The charges that came out stable are +2, +1 and 0. With the Fermi level at the valence-band top, the formation energy came out at 0.47 eV at a charge of +1. A localised carrier's energy is from an orbital of the distorted cell without it, and moves with its band edge from r²SCAN to HSE06. Counted from the valence-band top, the runs put the level (+2/+1) at 2.91 eV and the level (+1/0) at 3.14 eV.", "With the Fermi level less than 1.22 eV above the valence-band top its energy is below zero, so it would form until it had pushed the Fermi level back.", "Only the nearest neighbours are listed, so longer bonds may be left out. HSE06 often makes so wide a gap too narrow, by a few tenths of an eV or, in the widest, by over 2 eV, so levels may lie further from one edge or both than is given, and one just inside the true gap may be missed. The edges' error also passes into the formation energies of charged states, and of those with a shallow or localised carrier."]}, "run_times": {"this_property": ["Our DFT code, r²SCAN single point, 6 runs: from 8 s (16 atoms, 54 k-points) to 1.7 min (64 atoms, 1 k-point, spin-polarised, charged cell) on 4 vCPUs, summing to 5.9 min.", "Our DFT code, HSE06 single point (16 atoms, 54 k-points): 57 s on 16 vCPUs (Intel Xeon).", "Our DFT code, r²SCAN single point with band energies, 2 runs (16 atoms, 108 k-points): 27 s (bands at 14 k-points) and 30 s (bands at 4 k-points) on 4 vCPUs (Intel Xeon).", "Our DFT code, r²SCAN DFPT Γ-point phonons, permittivity and Born charges with their ground state (16 atoms, 96 k-points, 800-point k-mesh for the field's response in a reduced basis): 14 min on 16 vCPUs (AMD EPYC).", "pydefect, finite-size charge corrections, 13 runs: 2 to 3 s each on 4 vCPUs (AMD EPYC), summing to 33 s.", "Its runs, timed or not, include those on the perfect crystal, and any on an element, but not those behind its hull of competing phases."]}}